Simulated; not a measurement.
{"formula": "Y6O", "space_group": "Pnma", "property": "altermagnetism and spin splitting", "method": {"name": "r²SCAN", "program": "dft", "known_error": "Its classing of a given order agreed with a second analysis for all 137 antiferromagnets in our tests, so it is as sure as the calculated order and structure."}, "notes": ["These values belong to the calculated collinear order, which may well not be the real one, and another order would have others."], "caution": "The crystal's structure or ground state is in some doubt; see the notes after the results.", "values": {"is_altermagnet": false, "largest_spin_moment_within_a_sphere_μB": 0.16}, "structure": {"cell": {"a": 11.66, "b": 10.769, "c": 6.221}, "sites": [["Y", "4c", 0.0024, 0.25, 0.2279], ["Y", "4c", 0.2599, 0.25, 0.907], ["Y", "8d", -0.0001, 0.5916, 0.2517], ["Y", "8d", 0.2411, 0.5881, 0.9234], ["O", "4c", 0.3755, 0.25, 0.5873]], "relaxed_in": "r²SCAN", "starting_structure": "a calculated one from the Alexandria database"}, "ground_state": {"method": "r²SCAN", "program": "dft", "energy_above_hull_meV_per_atom": 67, "magnetic_order": "antiferromagnetic"}, "notes_on_the_results": {"notes": ["In the calculated order, spins are parallel out to 3.65 Å, and opposed in all of the Y4–Y4 pairs at 6.01 Å and in all of the Y2–Y2 pairs at 6.15 Å. An element's sites are numbered as they come in the structure. The real crystal's pattern can be another.", "It isn't an altermagnet, since an inversion takes one spin's atoms to the other's, which makes the two spins' bands the same at every k-point. None of the orders that were searched is one.", "The remaining notes are on the crystal's structure and ground state.", "Only some starts reach its moments, and DFT often gives such a metal moments that the real one lacks, so this one's may not be real."]}}